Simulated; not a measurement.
{"formula": "C16H14F6N4O6S2Te2", "space_group": "P-1", "property": "effective masses", "method": {"name": "r²SCAN+rVV10 without spin–orbit coupling or phonons, as the bare bands' conductivity masses, averaged over each edge's carriers at 300 K", "program": "The DFT code and BoltzTraP2 26.3.1"}, "notes": ["A carrier's mass is the harmonic mean over directions.", "The distance to the next band is the least at one k-point, among the states within 0.1 eV of the edge.", "Values are capped at 50 mₑ. A heavier mass is only rough, and the interpolation's noise can make it far too light.", "Coordinates of k are in the reciprocal axes of the conventional cell."], "caution": "The crystal's structure or ground state is in some doubt; see the notes after the results.", "values": {"electron_mass_mₑ": 3.6, "electron_masses_by_direction_mₑ": {"along b": 1.2, "at 15° from c": "over 50", "at 10° from the normal to the bc plane": "over 50"}, "electron_density_of_states_mass_mₑ": 7.1, "effective_density_of_conduction_states_at_300_K_per_cm3": 4.8e+20, "conduction_bottom_at": "Γ", "distance_to_the_next_conduction_band_eV": 0.52, "hole_mass_mₑ": 4.7, "hole_masses_by_direction_mₑ": {"at 9° from [110]": 2.1, "at 20° from [1−10]": 6.7, "normal to the ab plane": "over 50"}, "hole_density_of_states_mass_mₑ": 4.6, "effective_density_of_valence_states_at_300_K_per_cm3": 2.5e+20, "valence_top_at": "zone-boundary point k = (0, 0.5, 0)", "distance_to_the_next_valence_band_eV": 0.18}, "structure": {"cell": {"a": 6.647, "b": 7.967, "c": 11.062, "alpha": 101.56, "beta": 94.44, "gamma": 107.35}, "sites": [["C", "2i", -0.0018, 0.2099, 0.1968], ["C", "2i", 0.0469, 0.0809, 0.2547], ["C", "2i", 0.1001, 0.2556, 0.0908], ["C", "2i", 0.1902, 0.0017, 0.2096], ["C", "2i", 0.2428, 0.7278, 0.6603], ["C", "2i", 0.2464, 0.1674, 0.0457], ["C", "2i", 0.2899, 0.0454, 0.1054], ["C", "2i", 0.3186, 0.2289, 0.5604], ["H", "2i", 0.0294, 0.9535, 0.6669], ["H", "2i", 0.1234, 0.6902, 0.5775], ["H", "2i", 0.3387, 0.8698, 0.674], ["H", "2i", 0.2297, 0.9036, 0.2537], ["H", "2i", 0.3198, 0.199, 0.9653], ["H", "2i", 0.4024, 0.9773, 0.0745], ["H", "2i", 0.3451, 0.6443, 0.6478], ["O", "2i", 0.2806, 0.6759, 0.3447], ["O", "2i", 0.448, 0.2, 0.7811], ["O", "2i", 0.5023, 0.5025, 0.746], ["N", "2i", 0.05, 0.3789, 0.0428], ["N", "2i", 0.1376, 0.7029, 0.7692], ["Te", "2i", 0.1627, 0.5217, 0.879], ["S", "2i", 0.4787, 0.6767, 0.2989], ["F", "2i", 0.1249, 0.2263, 0.5896], ["F", "2i", 0.3074, 0.0591, 0.5078], ["F", "2i", 0.3629, 0.3288, 0.4766]], "relaxed_in": "r²SCAN+rVV10", "starting_structure": "a measured one from the Crystallography Open Database"}, "ground_state": {"method": "r²SCAN+rVV10", "program": "dft", "energy_above_hull_meV_per_atom": 320, "magnetic_order": "none"}, "notes_on_the_results": {"notes": ["Electrons, whose edge lies at Γ: 1.22 mₑ along b, 78 at 15° from c and 120 at 10° from the normal to the bc plane, with a harmonic mean of 3.55. Their density-of-states mass, with all bands and valleys, is 7.14 mₑ. At the edge's own wavevector, the next band lies 0.83 eV higher. Among the states within 0.1 eV of the edge, that vertical distance falls to about 0.52 eV.", "Holes, whose edge lies at the zone-boundary point k = (0, 0.5, 0): 2.08 mₑ at 9° from [110], 6.66 at 20° from [1−10] and 88 normal to the ab plane, with a harmonic mean of 4.67. Their density-of-states mass, with all bands and valleys, is 4.59 mₑ. At the edge's own wavevector, the next band lies 0.39 eV lower. Among the states within 0.1 eV of the edge, that vertical distance falls to about 0.18 eV.", "The remaining notes are on the crystal's structure and ground state.", "Its volume ends 8% smaller than in the measured structure from which it began. The calculation leaves out thermal and zero-point expansion.", "In our tests on crystals of molecules, so narrow a gap in r²SCAN+rVV10 was typically 25 to 40% narrower than HSE06's, which may itself be too narrow."], "on_the_method": {"known_error": "We have no test on crystals of molecules or on bands as narrow as its electrons' and holes', whose masses depend strongly on the functional, and whose real carriers often hop as small polarons."}}, "run_times": {"this_property": ["r²SCAN+rVV10 single point with band energies, 5 runs (50 atoms, 18 k-points): from 29 s (bands at 61 k-points) to 97 s (bands at 320 k-points) on 16 vCPUs, summing to 4.8 min.", "BoltzTraP2, band interpolation and Boltzmann transport (50 atoms, 4 bands, 584 irreducible k-points): 6 s on 4 vCPUs (AMD EPYC).", "Together these used 76 vCPU-minutes."]}}